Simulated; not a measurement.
{"formula": "SrMg5Bi4", "space_group": "P-3m1", "property": "refractive index and optical absorption", "method": {"name": "r²SCAN+rVV10 by independent particles, moved to HSE06's gap, without excitons, local fields, phonons or spin–orbit coupling", "program": "dft", "known_error": "In our test on PbTe, whose gap spin–orbit coupling nearly closes, this method falsely made it a solar cell of 28% efficiency."}, "notes": ["If p, d or f levels of Bi form a band edge, spin–orbit coupling mixes them, which can shrink the spread between polarisations.", "The onsets share the error of HSE06's gap. In our tests on 56 compounds of Tl, Pb or Bi, HSE06 without spin–orbit coupling missed the measured gap by 0.5 eV on average, and was usually too wide.", "The remaining notes are on the crystal's structure and ground state.", "Without spin–orbit coupling, the gap in r²SCAN+rVV10 of a compound of Pb, Bi or Po can be far wider than the real one, as it is in PbTe and Bi₂Te₃.", "With spin–orbit coupling a gap in r²SCAN+rVV10 is usually too narrow, so it needn't be nearer the real one than the gap without."], "caution": "Some of these results are doubtful; see the notes after them.", "structure": {"cell": {"a": 4.723, "c": 15.323}, "sites": [["Sr", "1a", 0, 0, 0], ["Mg", "1b", 0, 0, 0.5], ["Mg", "2d", "1/3", "2/3", 0.1981], ["Mg", "2d", "1/3", "2/3", 0.6747], ["Bi", "2d", "1/3", "2/3", 0.3935], ["Bi", "2d", "1/3", "2/3", 0.8673]], "relaxed_in": "r²SCAN+rVV10", "starting_structure": "a calculated one, made by putting other elements into a structure from the Materials Project or the Crystallography Open Database and relaxing it with the learned potential PET-OMat"}, "values": {"refractive_index_at_long_wavelengths": 3.58, "electronic_permittivity": 12.8, "refractive_index_at_589_nm": 4.42, "refractive_index_at_589_nm_by_polarisation": {"across c": 4.39, "along c": 4.5}, "birefringence_at_long_wavelengths": 0.142, "birefringence_at_589_nm": 0.11, "abbe_number": null, "onset_of_direct_absorption_at_1_per_μm_eV": 0.91, "onset_above_band_gap_eV": 0.32, "onset_of_direct_absorption_at_10_per_μm_eV": 1.81, "direct_absorption_at_589_nm_per_μm": 16, "efficiency_of_an_ideal_solar_cell_0.5_μm_thick_by_direct_absorption_percent": 14.8}, "ground_state": {"method": "r²SCAN+rVV10", "program": "dft", "energy_above_hull_meV_per_atom": 4, "magnetic_order": "none"}, "notes_on_the_results": {"notes": ["Spin–orbit coupling takes much of HSE06's gap, so this spectrum, which lacks it, may be far from the real one.", "Every transition is moved down by 0.04 eV, which makes the least direct gap 0.67 eV, as in HSE06. The band gap in HSE06 is 0.59 eV, and without phonons nothing is absorbed between the two.", "The transition across r²SCAN+rVV10's least direct gap, at Γ, is allowed: its Kane energy 2|p|²/m is 4.99 eV, as a mean over polarisations (0.00 across c and 15 along c).", "Some polarisation reaches 1 per μm at 0.78 eV, and at 0.98 eV all of them do, a spread of 0.19 eV. By axis, it is first reached at 0.98 eV across c and 0.78 eV along c.", "Up to 8 eV, the mean ε₂, smoothed, has a peak of 28 at 3.0 eV.", "Light of 589 nm lies above the direct gap, so the index there is the real part of a complex one, which we haven't tested and which can change fast with the wavelength. The mean index rises by 0.6951 from 656 to 486 nm, for an Abbe number of 4.9, which doesn't count, since the crystal absorbs at or near those wavelengths.", "Sunlight (AM1.5G) offers 62.7 mA/cm² above the band gap of 0.59 eV, of which a film 500 nm thick on a mirror, with no reflection at its front, absorbs 50.8 by direct transitions. With only the radiative loss of a perfect absorber with that gap, a film's efficiency would be 14.8%.", "Spin–orbit coupling, which is left out, leaves little or no band gap, and may move the onsets too. A solar cell's efficiency could be far from this one."]}, "run_times": {"this_property": ["HSE06 single point with band energies (10 atoms, 72 k-points, bands at 1 k-point): 35 s on 16 vCPUs (AMD EPYC).", "r²SCAN+rVV10 single point with independent-particle optics, 2 runs (10 atoms, 144 k-points): 25 s (1 k-point for the optics, 22 empty bands) and 4.2 min (58 empty bands) on 4 vCPUs (AMD EPYC).", "Together these used 28 vCPU-minutes."]}}